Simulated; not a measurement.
{"material": "Ti₃Pt on CdS(000-1)", "family": "metallic compounds on III–V and II–VI semiconductors", "design": {"semiconductor": "CdS", "face": "(000-1)", "contact": "Ti3Pt"}, "name": "Ti₃Pt on CdS(000-1)", "semiconductor": "CdS", "semiconductor_face": "(000-1)", "contact": "Ti3Pt", "contact_structure": "relaxed from COD 1523943", "contact_space_group": "Pm-3n", "spin": "none, so any magnetic order is left out", "terminating_element": null, "segregated_element": null, "method": "Periodic cells of alternating semiconductor and contact, each with two interfaces and its own orientation of the contact, which takes the strain. The learned potential PET-MAD chose each cell's endings and arrangement. Our DFT code then relaxed all but the semiconductor's middle in r²SCAN (PAW, 480 eV). A barrier joins r²SCAN's Fermi level to the bulk's HSE06 band edges through the electrostatic potential in that middle, with spin–orbit coupling in the valence edge. It is the named face's, and the interface energy is the mean of that face's and the opposite one's. The interface energy is against the bulk semiconductor and the strained contact, whose strain energy is the learned potential's, at the chemical potentials given, which are in the middle of any range that is left free, and against the pure element for any added atoms. That with no reservoir has each cell at the potentials that favour it least, of those that the two crystals allow. A relaxation has settled once its forces are under 0.12 eV/Å and the next step promises under 0.03 eV, or once they are under 0.35 eV/Å and two steps have gained under 0.03 eV.", "check_against_measurements": {"summary": "This method failed its comparison with measurements on such contacts. Against 47 published barriers of cleanly laid contacts on III–V crystals, nearly all pure metals and two on an antimony-covered face, it was 0.30 eV off (root mean square), and 0.19 eV too low on average. The difference between two contacts on one crystal was 0.22 eV off, which is worse than the 0.17 eV of predicting none, though the difference between two semiconductors under one metal did beat that. These compounds, the ordered alloys and interface energies are unchecked. So these values are this method's, and aren't known to be a real contact's.", "properties": {}}, "notes": ["on this polar face the barrier is rough, as the potential's slope in the semiconductor's middle is followed in a straight line to the face", "every interface is clean and at 0 K; the search lets the outer 3 to 4 Å of each crystal mix, which for a reactive metal can take up most or all of the contact, as that may be only 11 Å thick", "the search is short and can miss the lowest arrangement, and the barriers have no image lowering or band bending", "the k-mesh is shifted to leave out the zone's centre, so states at a band's very edge aren't sampled; a negative barrier means that the Fermi level lies in the band, and its size is rough", "VASP supplied the band edges' small steps from the k-mesh to the true extrema, and the spin–orbit shift", "the search could add or remove outer atoms, so the element that meets the contact needn't be the one that usually ends this face", "the comparison with measurements above has no II–VI crystal; in a separate one, electron barriers on ZnS, ZnTe and CdTe were nearly 0.4 eV too low"], "caution": "Some of these results are doubtful; see the notes after them.", "electron_barrier_eV": 1.12, "hole_barrier_eV": 1.05, "hse06_band_gap_eV": 2.16, "interface_energy_J_per_m2": -0.97, "interface_energy_with_no_reservoir_J_per_m2": 0.28, "values_are": "means over the cells", "cells_without_a_result": 0, "barrier_standard_error_eV": 0.14, "barrier_standard_error_is": "from the 0.14 eV by which such a contact's cells usually scatter", "chemical_potentials_against_the_elements_eV": {"Cd": -0.81, "S": -0.81, "Ti": -0.47, "Pt": -1.4}, "cells": [{"contact_face": "(111)", "contact_strains_percent": [1.7, 1.7], "area_angstrom2": 45.2, "formula": "Cd20Pt9S27Ti30", "electron_barrier_eV": 1.12, "hole_barrier_eV": 1.05, "interface_energy_J_per_m2": -0.97, "rough_electron_barrier_at_the_opposite_face_eV": -0.45, "k_mesh": [4, 4, 1], "largest_force_eV_per_angstrom": 0.084, "relaxation_settled": true, "thickest_mixed_layer_angstrom": 1.3, "contact_atoms": 39, "contact_atoms_over_3.6_angstrom_from_the_semiconductors": 22, "structure_from_the_learned_potential": {"lattice_angstrom": [[6.256, 3.612, 0.0], [-6.256, 3.612, 0.0], [0.847, 1.462, 39.519]], "species": ["Pt", "Ti", "Ti", "Ti", "Pt", "S", "Ti", "Ti", "Ti", "S", "S", "S", "S", "Cd", "Cd", "Cd", "S", "S", "S", "Cd", "Cd", "Cd", "S", "S", "S", "Cd", "Cd", "Cd", "S", "S", "S", "Cd", "Cd", "Cd", "S", "S", "S", "Cd", "Cd", "Cd", "S", "S", "S", "Cd", "Cd", "Cd", "S", "S", "S", "Cd", "Cd", "S", "S", "S", "Ti", "Ti", "S", "Ti", "Pt", "Ti", "Ti", "Ti", "Pt", "Ti", "Ti", "Ti", "Pt", "Ti", "Ti", "Ti", "Pt", "Ti", "Ti", "Ti", "Pt", "Ti", "Ti", "Ti", "Pt", "Ti", "Ti", "Ti", "Pt", "Ti", "Ti", "Ti"], "cartesian_positions_angstrom": [[-0.19, 2.771, -15.002], [-2.766, 3.071, -13.992], [2.037, 3.85, -13.943], [0.459, 0.724, -13.843], [-1.852, 6.007, -13.638], [1.049, 5.812, -13.386], [-0.314, 3.812, -12.288], [4.236, 4.508, -12.163], [2.576, 1.593, -12.021], [-2.617, 3.085, -11.48], [0.203, 1.408, -11.463], [2.01, 3.849, -11.35], [-1.449, 5.859, -11.177], [6.2, 3.615, -9.011], [-2.078, 3.646, -8.823], [2.09, 3.601, -8.702], [-4.208, 4.781, -8.101], [-2.073, 1.226, -8.074], [-0.002, 4.849, -8.078], [-4.17, 4.816, -5.5], [-2.085, 1.204, -5.5], [0.0, 4.816, -5.5], [-2.085, 3.612, -4.666], [0.0, 0.0, -4.666], [2.085, 3.612, -4.666], [-2.085, 3.612, -2.112], [0.0, 0.0, -2.112], [2.085, 3.612, -2.112], [-4.17, 4.816, -1.277], [-2.085, 1.204, -1.277], [0.0, 4.816, -1.277], [-4.17, 4.816, 1.277], [-2.085, 1.204, 1.277], [0.0, 4.816, 1.277], [-2.085, 3.612, 2.112], [0.0, 0.0, 2.112], [2.085, 3.612, 2.112], [-2.085, 3.612, 4.666], [0.0, 0.0, 4.666], [2.085, 3.612, 4.666], [-4.17, 4.816, 5.5], [-2.085, 1.204, 5.5], [0.0, 4.816, 5.5], [-1.912, 1.131, 8.026], [-0.018, 4.923, 8.072], [-4.276, 4.678, 8.078], [2.112, 3.581, 8.67], [-2.083, 3.587, 8.864], [0.007, 7.188, 9.132], [2.312, 4.301, 11.004], [-2.321, 2.846, 11.26], [0.161, 3.26, 12.084], [0.65, 6.427, 12.973], [-2.984, 5.39, 12.985], [0.895, 1.65, 13.697], [-0.775, 4.621, 13.8], [4.807, 4.478, 13.841], [2.517, 5.289, 13.874], [-3.218, 3.94, 14.925], [3.404, 3.11, 15.245], [0.15, 6.72, 15.398], [-1.087, 2.266, 15.642], [0.917, 4.022, 15.964], [1.397, 1.317, 16.794], [-1.726, 4.945, 16.826], [-3.357, 2.246, 16.872], [4.999, 4.012, 17.555], [0.819, 5.769, 18.211], [-0.682, 3.13, 18.35], [2.444, 3.108, 18.23], [-3.334, 4.003, 18.99], [0.304, 1.259, 19.675], [-1.256, 5.804, 19.674], [3.455, 4.875, 19.722], [0.856, 4.0, 20.417], [2.927, 2.207, 21.139], [-4.899, 3.084, 21.076], [-1.8, 3.076, 21.147], [5.07, 3.983, 21.867], [2.449, 4.912, 22.608], [0.886, 2.234, 22.563], [-0.702, 4.927, 22.492], [-3.243, 4.01, 23.229], [-1.229, 2.112, 24.019], [3.587, 3.043, 24.067], [0.581, 6.875, 24.042]]}, "structure_relaxed_in_r2scan": {"lattice_angstrom": [[6.256, 3.612, 0.0], [-6.256, 3.612, 0.0], [0.809, 1.396, 39.535]], "species": ["Pt", "Ti", "Ti", "Ti", "Pt", "S", "Ti", "Ti", "Ti", "S", "S", "S", "S", "Cd", "Cd", "Cd", "S", "S", "S", "Cd", "Cd", "Cd", "S", "S", "S", "Cd", "Cd", "Cd", "S", "S", "S", "Cd", "Cd", "Cd", "S", "S", "S", "Cd", "Cd", "Cd", "S", "S", "S", "Cd", "Cd", "Cd", "S", "S", "S", "Cd", "Cd", "S", "S", "S", "Ti", "Ti", "S", "Ti", "Pt", "Ti", "Ti", "Ti", "Pt", "Ti", "Ti", "Ti", "Pt", "Ti", "Ti", "Ti", "Pt", "Ti", "Ti", "Ti", "Pt", "Ti", "Ti", "Ti", "Pt", "Ti", "Ti", "Ti", "Pt", "Ti", "Ti", "Ti"], "cartesian_positions_angstrom": [[-0.192, 2.844, -14.98], [-2.866, 3.014, -13.948], [2.064, 3.913, -13.966], [0.458, 0.76, -13.908], [-1.845, 5.991, -13.671], [0.936, 5.806, -13.322], [-0.327, 3.882, -12.32], [4.238, 4.469, -12.148], [2.59, 1.575, -12.044], [-2.593, 3.084, -11.483], [0.211, 1.428, -11.507], [2.0, 3.84, -11.366], [-1.467, 5.855, -11.02], [6.186, 3.58, -9.062], [-2.083, 3.657, -8.845], [2.11, 3.579, -8.742], [-4.232, 4.756, -8.093], [-2.067, 1.225, -8.069], [0.02, 4.814, -8.044], [-4.17, 4.816, -5.5], [-2.085, 1.204, -5.5], [0.0, 4.816, -5.5], [-2.085, 3.612, -4.666], [0.0, 0.0, -4.666], [2.085, 3.612, -4.666], [-2.085, 3.612, -2.112], [0.0, 0.0, -2.112], [2.085, 3.612, -2.112], [-4.17, 4.816, -1.277], [-2.085, 1.204, -1.277], [0.0, 4.816, -1.277], [-4.17, 4.816, 1.277], [-2.085, 1.204, 1.277], [0.0, 4.816, 1.277], [-2.085, 3.612, 2.112], [0.0, 0.0, 2.112], [2.085, 3.612, 2.112], [-2.085, 3.612, 4.666], [0.0, 0.0, 4.666], [2.085, 3.612, 4.666], [-4.17, 4.816, 5.5], [-2.085, 1.204, 5.5], [0.0, 4.816, 5.5], [-1.94, 1.126, 8.021], [-0.023, 4.922, 8.072], [-4.294, 4.683, 8.077], [2.099, 3.578, 8.665], [-2.097, 3.583, 8.83], [-0.015, 7.192, 9.124], [2.252, 4.252, 11.042], [-2.304, 2.776, 11.206], [0.109, 3.232, 12.097], [0.64, 6.434, 12.975], [-3.013, 5.53, 13.055], [0.89, 1.608, 13.723], [-0.8, 4.659, 13.789], [4.801, 4.541, 13.898], [2.523, 5.35, 13.933], [-3.206, 3.961, 14.956], [3.381, 3.166, 15.326], [0.166, 6.667, 15.42], [-1.033, 2.311, 15.688], [0.908, 4.02, 16.026], [1.403, 1.27, 16.852], [-1.751, 4.957, 16.882], [-3.305, 2.235, 16.942], [5.027, 4.003, 17.6], [0.848, 5.74, 18.26], [-0.673, 3.115, 18.354], [2.429, 3.082, 18.27], [-3.308, 4.002, 19.03], [0.334, 1.264, 19.718], [-1.232, 5.8, 19.704], [3.484, 4.873, 19.755], [0.876, 3.993, 20.415], [2.965, 2.214, 21.175], [-4.865, 3.109, 21.09], [-1.782, 3.111, 21.174], [5.069, 3.991, 21.884], [2.429, 4.892, 22.598], [0.872, 2.243, 22.56], [-0.644, 4.947, 22.508], [-3.235, 4.005, 23.268], [-1.282, 2.121, 24.006], [3.572, 3.004, 24.086], [0.627, 6.93, 24.003]]}}], "notes_on_the_results": {"notes": ["in cell 1 the two interfaces together are rich in the semiconductor's anions, as the search could choose among a face's endings and add atoms; a real contact with fewer to draw on could have another barrier", "a negative interface energy may mean that the two crystals gain by reacting, or may come from where a free chemical potential was put in its range. The barrier is that of the arrangements found, and another search could give a different one", "the search could add or remove atoms at the chemical potentials given, as if from a reservoir, and the interface energy includes what that gained; had the two crystals been their only source, with pure elements left over, the same cells would give 0.28 J/m², or less if those elements reacted in turn", "the calculated gap is 0.2 to 0.4 eV narrower than the measured one"]}, "run_times": ["structure search with the learned potential PET-MAD, 2 runs (86 to 152 atoms): 535 to 854 s each on 16 vCPUs (AMD EPYC).", "r²SCAN relaxation in our DFT code (86 atoms): 108 s on 16 vCPUs (AMD EPYC).", "r²SCAN single point in our DFT code (86 atoms): 614 s on 16 vCPUs (Intel Xeon)."]}